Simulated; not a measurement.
{"series": "exchange with a surface group, as the site's atoms change (reaction: AsH₃(g) + H* → AsH₂* + H₂(g); crystal: Ge; face: (001)-2×1; cover of the other sites: H)", "what_changes": "the site's atoms", "about": "These values are gathered from the members' own records, and the series may have further members that aren't given here. A pair of members is compared in the methods that have both. The methods disagree on it if two put it in opposite orders, each by more than any stated margin, and it's otherwise too close to tell if one is within that margin. Signs are counted likewise. A percentage is null where the mean size is within the margin. Agreement between methods doesn't show that they're right.", "quantities": [{"quantity": "the barrier from the lowest earlier minimum on the surface to the saddle, in eV", "methods_and_checks": ["Plane-wave PAW DFT on slabs in the DFT code, with no zero-point terms. A learned potential proposed the structures, r²SCAN+rVV10 converged them, and any other method is a single point on those. This sort of step hasn't been checked against measurements. Where 17 of our saddles' energies from the gas were set against experiments, mostly for small molecules on silicon and metals, r²SCAN+rVV10 was off by 0.38 eV on average (70% of their mean size), and too low in 16. On the same structures the error was 0.30 eV (55%) in rev-vdW-DF2, 0.28 eV (51%) in RPBE. RPBE has no dispersion term, so can put a state that dispersion binds, as it does a large adsorbed molecule, far too high. The methods' agreement is therefore also counted without it. A value “on a cluster” is a hybrid's on the slab, corrected to the named method on a cluster that is cut from it, and so isn't independent of that hybrid's."], "members": [{"member": "at a surface Ge atom", "r²SCAN+rVV10": 1.83, "CCSD(T) on a cluster": 2.27, "HSE06-D3(BJ)": 1.94, "rev-vdW-DF2": 1.6, "RPBE": 1.6, "ωB97M-V": 2.36}, {"member": "at a surface Sn atom next to Ge", "r²SCAN+rVV10": 1.45, "CCSD(T) on a cluster": 1.89, "HSE06-D3(BJ)": 1.57, "rev-vdW-DF2": 1.28, "RPBE": 1.27, "ωB97M-V": 1.98}], "agreement": {"margin": 0.03, "all methods but CCSD(T) on a cluster and RPBE": {"on_each_member's_sign": {"agree": 2, "disagree": 0}, "on_each_pair's_order": {"agree": 1, "disagree": 0}}, "all methods": {"on_each_member's_sign": {"agree": 2, "disagree": 0}, "on_each_pair's_order": {"agree": 1, "disagree": 0}}, "HSE06-D3(BJ) against r²SCAN+rVV10": {"on_each_member's_sign": {"agree": 2, "disagree": 0}, "on_each_pair's_order": {"agree": 1, "disagree": 0}, "mean_difference": 0.115, "mean_absolute_difference_as_percent_of_the_mean_size": 7.0, "mean_absolute_difference_in_changes_between_members_as_percent_of_their_mean_size": 2.6}, "rev-vdW-DF2 against r²SCAN+rVV10": {"on_each_member's_sign": {"agree": 2, "disagree": 0}, "on_each_pair's_order": {"agree": 1, "disagree": 0}, "mean_difference": -0.2, "mean_absolute_difference_as_percent_of_the_mean_size": 12.2, "mean_absolute_difference_in_changes_between_members_as_percent_of_their_mean_size": 15.8}, "ωB97M-V against r²SCAN+rVV10": {"on_each_member's_sign": {"agree": 2, "disagree": 0}, "on_each_pair's_order": {"agree": 1, "disagree": 0}, "mean_difference": 0.53, "mean_absolute_difference_as_percent_of_the_mean_size": 32.3, "mean_absolute_difference_in_changes_between_members_as_percent_of_their_mean_size": 0.0}, "CCSD(T) on a cluster against r²SCAN+rVV10": {"on_each_member's_sign": {"agree": 2, "disagree": 0}, "on_each_pair's_order": {"agree": 1, "disagree": 0}, "mean_difference": 0.44, "mean_absolute_difference_as_percent_of_the_mean_size": 26.8, "mean_absolute_difference_in_changes_between_members_as_percent_of_their_mean_size": 0.0}, "RPBE against r²SCAN+rVV10": {"on_each_member's_sign": {"agree": 2, "disagree": 0}, "on_each_pair's_order": {"agree": 1, "disagree": 0}, "mean_difference": -0.205, "mean_absolute_difference_as_percent_of_the_mean_size": 12.5, "mean_absolute_difference_in_changes_between_members_as_percent_of_their_mean_size": 13.2}}}, {"quantity": "the largest rise on the whole way from the reactants to the products, any desorption included, in eV", "methods_and_checks": ["Plane-wave PAW DFT on slabs in the DFT code, with no zero-point terms. A learned potential proposed the structures, r²SCAN+rVV10 converged them, and any other method is a single point on those. This sort of step hasn't been checked against measurements. Where 17 of our saddles' energies from the gas were set against experiments, mostly for small molecules on silicon and metals, r²SCAN+rVV10 was off by 0.38 eV on average (70% of their mean size), and too low in 16. On the same structures the error was 0.30 eV (55%) in rev-vdW-DF2, 0.28 eV (51%) in RPBE. RPBE has no dispersion term, so can put a state that dispersion binds, as it does a large adsorbed molecule, far too high. The methods' agreement is therefore also counted without it. A value “on a cluster” is a hybrid's on the slab, corrected to the named method on a cluster that is cut from it, and so isn't independent of that hybrid's."], "members": [{"member": "at a surface Ge atom", "r²SCAN+rVV10": 1.83, "CCSD(T) on a cluster": 2.27, "HSE06-D3(BJ)": 1.94, "rev-vdW-DF2": 1.6, "RPBE": 1.8, "ωB97M-V": 2.36}, {"member": "at a surface Sn atom next to Ge", "r²SCAN+rVV10": 1.45, "CCSD(T) on a cluster": 1.89, "HSE06-D3(BJ)": 1.57, "rev-vdW-DF2": 1.28, "RPBE": 1.45, "ωB97M-V": 1.98}], "agreement": {"margin": 0.03, "all methods but CCSD(T) on a cluster and RPBE": {"on_each_member's_sign": {"agree": 2, "disagree": 0}, "on_each_pair's_order": {"agree": 1, "disagree": 0}}, "all methods": {"on_each_member's_sign": {"agree": 2, "disagree": 0}, "on_each_pair's_order": {"agree": 1, "disagree": 0}}, "HSE06-D3(BJ) against r²SCAN+rVV10": {"on_each_member's_sign": {"agree": 2, "disagree": 0}, "on_each_pair's_order": {"agree": 1, "disagree": 0}, "mean_difference": 0.115, "mean_absolute_difference_as_percent_of_the_mean_size": 7.0, "mean_absolute_difference_in_changes_between_members_as_percent_of_their_mean_size": 2.6}, "rev-vdW-DF2 against r²SCAN+rVV10": {"on_each_member's_sign": {"agree": 2, "disagree": 0}, "on_each_pair's_order": {"agree": 1, "disagree": 0}, "mean_difference": -0.2, "mean_absolute_difference_as_percent_of_the_mean_size": 12.2, "mean_absolute_difference_in_changes_between_members_as_percent_of_their_mean_size": 15.8}, "ωB97M-V against r²SCAN+rVV10": {"on_each_member's_sign": {"agree": 2, "disagree": 0}, "on_each_pair's_order": {"agree": 1, "disagree": 0}, "mean_difference": 0.53, "mean_absolute_difference_as_percent_of_the_mean_size": 32.3, "mean_absolute_difference_in_changes_between_members_as_percent_of_their_mean_size": 0.0}, "CCSD(T) on a cluster against r²SCAN+rVV10": {"on_each_member's_sign": {"agree": 2, "disagree": 0}, "on_each_pair's_order": {"agree": 1, "disagree": 0}, "mean_difference": 0.44, "mean_absolute_difference_as_percent_of_the_mean_size": 26.8, "mean_absolute_difference_in_changes_between_members_as_percent_of_their_mean_size": 0.0}, "RPBE against r²SCAN+rVV10": {"on_each_member's_sign": {"agree": 2, "disagree": 0}, "on_each_pair's_order": {"agree": 1, "disagree": 0}, "mean_difference": -0.015, "mean_absolute_difference_as_percent_of_the_mean_size": 0.9, "mean_absolute_difference_in_changes_between_members_as_percent_of_their_mean_size": 7.9}}}, {"quantity": "the saddle's energy from the gas, in eV", "methods_and_checks": ["Plane-wave PAW DFT on slabs in the DFT code, with no zero-point terms. A learned potential proposed the structures, r²SCAN+rVV10 converged them, and any other method is a single point on those. This sort of step hasn't been checked against measurements. Where 17 of our saddles' energies from the gas were set against experiments, mostly for small molecules on silicon and metals, r²SCAN+rVV10 was off by 0.38 eV on average (70% of their mean size), and too low in 16. On the same structures the error was 0.30 eV (55%) in rev-vdW-DF2, 0.28 eV (51%) in RPBE. RPBE has no dispersion term, so can put a state that dispersion binds, as it does a large adsorbed molecule, far too high. The methods' agreement is therefore also counted without it. A value “on a cluster” is a hybrid's on the slab, corrected to the named method on a cluster that is cut from it, and so isn't independent of that hybrid's."], "members": [{"member": "at a surface Ge atom", "r²SCAN+rVV10": 1.63, "CCSD(T) on a cluster": 2.0, "HSE06-D3(BJ)": 1.61, "rev-vdW-DF2": 1.42, "RPBE": 1.8, "ωB97M-V": 2.09}, {"member": "at a surface Sn atom next to Ge", "r²SCAN+rVV10": 1.26, "CCSD(T) on a cluster": 1.64, "HSE06-D3(BJ)": 1.26, "rev-vdW-DF2": 1.1, "RPBE": 1.45, "ωB97M-V": 1.73}], "agreement": {"margin": 0.03, "all methods but CCSD(T) on a cluster and RPBE": {"on_each_member's_sign": {"agree": 2, "disagree": 0}, "on_each_pair's_order": {"agree": 1, "disagree": 0}}, "all methods": {"on_each_member's_sign": {"agree": 2, "disagree": 0}, "on_each_pair's_order": {"agree": 1, "disagree": 0}}, "HSE06-D3(BJ) against r²SCAN+rVV10": {"on_each_member's_sign": {"agree": 2, "disagree": 0}, "on_each_pair's_order": {"agree": 1, "disagree": 0}, "mean_difference": -0.01, "mean_absolute_difference_as_percent_of_the_mean_size": 0.7, "mean_absolute_difference_in_changes_between_members_as_percent_of_their_mean_size": 5.4}, "rev-vdW-DF2 against r²SCAN+rVV10": {"on_each_member's_sign": {"agree": 2, "disagree": 0}, "on_each_pair's_order": {"agree": 1, "disagree": 0}, "mean_difference": -0.185, "mean_absolute_difference_as_percent_of_the_mean_size": 12.8, "mean_absolute_difference_in_changes_between_members_as_percent_of_their_mean_size": 13.5}, "ωB97M-V against r²SCAN+rVV10": {"on_each_member's_sign": {"agree": 2, "disagree": 0}, "on_each_pair's_order": {"agree": 1, "disagree": 0}, "mean_difference": 0.465, "mean_absolute_difference_as_percent_of_the_mean_size": 32.2, "mean_absolute_difference_in_changes_between_members_as_percent_of_their_mean_size": 2.7}, "CCSD(T) on a cluster against r²SCAN+rVV10": {"on_each_member's_sign": {"agree": 2, "disagree": 0}, "on_each_pair's_order": {"agree": 1, "disagree": 0}, "mean_difference": 0.375, "mean_absolute_difference_as_percent_of_the_mean_size": 26.0, "mean_absolute_difference_in_changes_between_members_as_percent_of_their_mean_size": 2.7}, "RPBE against r²SCAN+rVV10": {"on_each_member's_sign": {"agree": 2, "disagree": 0}, "on_each_pair's_order": {"agree": 1, "disagree": 0}, "mean_difference": 0.18, "mean_absolute_difference_as_percent_of_the_mean_size": 12.5, "mean_absolute_difference_in_changes_between_members_as_percent_of_their_mean_size": 5.4}}}, {"quantity": "the adsorption energy, in eV", "methods_and_checks": ["Plane-wave PAW DFT on slabs in the DFT code, with no zero-point terms. A learned potential proposed the structures, r²SCAN+rVV10 converged them, and any other method is a single point on those. This sort of step hasn't been checked against measurements. Where 17 of our saddles' energies from the gas were set against experiments, mostly for small molecules on silicon and metals, r²SCAN+rVV10 was off by 0.38 eV on average (70% of their mean size), and too low in 16. On the same structures the error was 0.30 eV (55%) in rev-vdW-DF2, 0.28 eV (51%) in RPBE. RPBE has no dispersion term, so can put a state that dispersion binds, as it does a large adsorbed molecule, far too high. The methods' agreement is therefore also counted without it. A value “on a cluster” is a hybrid's on the slab, corrected to the named method on a cluster that is cut from it, and so isn't independent of that hybrid's."], "members": [{"member": "at a surface Ge atom", "r²SCAN+rVV10": -0.21, "CCSD(T) on a cluster": -0.27, "HSE06-D3(BJ)": -0.33, "rev-vdW-DF2": -0.19, "RPBE": 0.2, "ωB97M-V": -0.27}, {"member": "at a surface Sn atom next to Ge", "r²SCAN+rVV10": -0.2, "CCSD(T) on a cluster": -0.25, "HSE06-D3(BJ)": -0.31, "rev-vdW-DF2": -0.18, "RPBE": 0.18, "ωB97M-V": -0.25}], "agreement": {"margin": 0.03, "all methods but CCSD(T) on a cluster and RPBE": {"on_each_member's_sign": {"agree": 2, "disagree": 0}, "on_each_pair's_order": {"agree": 0, "disagree": 0, "too_close_to_tell": 1}}, "all methods": {"on_each_member's_sign": {"agree": 0, "disagree": 2}, "on_each_pair's_order": {"agree": 0, "disagree": 0, "too_close_to_tell": 1}}, "HSE06-D3(BJ) against r²SCAN+rVV10": {"on_each_member's_sign": {"agree": 2, "disagree": 0}, "on_each_pair's_order": {"agree": 0, "disagree": 0, "too_close_to_tell": 1}, "mean_difference": -0.115, "mean_absolute_difference_as_percent_of_the_mean_size": 56.1, "mean_absolute_difference_in_changes_between_members_as_percent_of_their_mean_size": null}, "rev-vdW-DF2 against r²SCAN+rVV10": {"on_each_member's_sign": {"agree": 2, "disagree": 0}, "on_each_pair's_order": {"agree": 0, "disagree": 0, "too_close_to_tell": 1}, "mean_difference": 0.02, "mean_absolute_difference_as_percent_of_the_mean_size": 9.8, "mean_absolute_difference_in_changes_between_members_as_percent_of_their_mean_size": null}, "ωB97M-V against r²SCAN+rVV10": {"on_each_member's_sign": {"agree": 2, "disagree": 0}, "on_each_pair's_order": {"agree": 0, "disagree": 0, "too_close_to_tell": 1}, "mean_difference": -0.055, "mean_absolute_difference_as_percent_of_the_mean_size": 26.8, "mean_absolute_difference_in_changes_between_members_as_percent_of_their_mean_size": null}, "CCSD(T) on a cluster against r²SCAN+rVV10": {"on_each_member's_sign": {"agree": 2, "disagree": 0}, "on_each_pair's_order": {"agree": 0, "disagree": 0, "too_close_to_tell": 1}, "mean_difference": -0.055, "mean_absolute_difference_as_percent_of_the_mean_size": 26.8, "mean_absolute_difference_in_changes_between_members_as_percent_of_their_mean_size": null}, "RPBE against r²SCAN+rVV10": {"on_each_member's_sign": {"agree": 0, "disagree": 2}, "on_each_pair's_order": {"agree": 0, "disagree": 0, "too_close_to_tell": 1}, "mean_difference": 0.395, "mean_absolute_difference_as_percent_of_the_mean_size": 192.7, "mean_absolute_difference_in_changes_between_members_as_percent_of_their_mean_size": null}}}, {"quantity": "the reaction energy, in eV", "methods_and_checks": ["Plane-wave PAW DFT on slabs in the DFT code, with no zero-point terms. A learned potential proposed the structures, r²SCAN+rVV10 converged them, and any other method is a single point on those. This sort of step hasn't been checked against measurements. Where 17 of our saddles' energies from the gas were set against experiments, mostly for small molecules on silicon and metals, r²SCAN+rVV10 was off by 0.38 eV on average (70% of their mean size), and too low in 16. On the same structures the error was 0.30 eV (55%) in rev-vdW-DF2, 0.28 eV (51%) in RPBE. RPBE has no dispersion term, so can put a state that dispersion binds, as it does a large adsorbed molecule, far too high. The methods' agreement is therefore also counted without it. A value “on a cluster” is a hybrid's on the slab, corrected to the named method on a cluster that is cut from it, and so isn't independent of that hybrid's."], "members": [{"member": "at a surface Ge atom", "r²SCAN+rVV10": -0.51, "CCSD(T) on a cluster": -0.5, "HSE06-D3(BJ)": -0.62, "rev-vdW-DF2": -0.56, "RPBE": -0.3, "ωB97M-V": -0.45}, {"member": "at a surface Sn atom next to Ge", "r²SCAN+rVV10": -0.67, "CCSD(T) on a cluster": -0.64, "HSE06-D3(BJ)": -0.75, "rev-vdW-DF2": -0.71, "RPBE": -0.51, "ωB97M-V": -0.59}], "agreement": {"margin": 0.03, "all methods but CCSD(T) on a cluster and RPBE": {"on_each_member's_sign": {"agree": 2, "disagree": 0}, "on_each_pair's_order": {"agree": 1, "disagree": 0}}, "all methods": {"on_each_member's_sign": {"agree": 2, "disagree": 0}, "on_each_pair's_order": {"agree": 1, "disagree": 0}}, "HSE06-D3(BJ) against r²SCAN+rVV10": {"on_each_member's_sign": {"agree": 2, "disagree": 0}, "on_each_pair's_order": {"agree": 1, "disagree": 0}, "mean_difference": -0.095, "mean_absolute_difference_as_percent_of_the_mean_size": 16.1, "mean_absolute_difference_in_changes_between_members_as_percent_of_their_mean_size": 18.8}, "rev-vdW-DF2 against r²SCAN+rVV10": {"on_each_member's_sign": {"agree": 2, "disagree": 0}, "on_each_pair's_order": {"agree": 1, "disagree": 0}, "mean_difference": -0.045, "mean_absolute_difference_as_percent_of_the_mean_size": 7.6, "mean_absolute_difference_in_changes_between_members_as_percent_of_their_mean_size": 6.3}, "ωB97M-V against r²SCAN+rVV10": {"on_each_member's_sign": {"agree": 2, "disagree": 0}, "on_each_pair's_order": {"agree": 1, "disagree": 0}, "mean_difference": 0.07, "mean_absolute_difference_as_percent_of_the_mean_size": 11.9, "mean_absolute_difference_in_changes_between_members_as_percent_of_their_mean_size": 12.5}, "CCSD(T) on a cluster against r²SCAN+rVV10": {"on_each_member's_sign": {"agree": 2, "disagree": 0}, "on_each_pair's_order": {"agree": 1, "disagree": 0}, "mean_difference": 0.02, "mean_absolute_difference_as_percent_of_the_mean_size": 3.4, "mean_absolute_difference_in_changes_between_members_as_percent_of_their_mean_size": 12.5}, "RPBE against r²SCAN+rVV10": {"on_each_member's_sign": {"agree": 2, "disagree": 0}, "on_each_pair's_order": {"agree": 1, "disagree": 0}, "mean_difference": 0.185, "mean_absolute_difference_as_percent_of_the_mean_size": 31.4, "mean_absolute_difference_in_changes_between_members_as_percent_of_their_mean_size": 31.2}}}]}